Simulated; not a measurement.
{"formula": "Zr6C4P", "space_group": "Cmcm", "property": "relaxed structure and formation energy", "method": {"name": "r²SCAN", "program": "dft", "known_error": "On alloys and other crystals with few anions or none in our tests, it missed measured formation enthalpies by 0.05 eV per atom and volumes by 1.5% on average. Its competing phases and elements may have used any of our builds. Put on one zero, their energies agreed within 0.13 meV per atom in nine of ten, but about one magnetic run in fifty ended in another state."}, "notes": ["A learned potential took the relaxation's first steps, and DFT finished it. No distortion of lower symmetry was looked for, except any that an order of spins or orbitals brings, so the crystal may be unstable against one.", "The hull is built from a list of measured and predicted phases of these elements, in the same method. Most of those were relaxed by a learned potential and then loosely by DFT, which in a few left the potential's cell as it was.", "In our tests the cohesive energies of 22 transition metals missed by 0.4 eV per atom on average, and a compound carries its elements' errors in proportion.", "The states at the Fermi level are averaged over about 0.1 eV.", "A label such as Zr1 counts that element's sites, in the structure's order.", "The formation energy is relative to ω-Zr (lower in r²SCAN than its usual form), graphite and black P (measured enthalpies usually start from red P or else from white P, which lies higher).", "Our list of phases has no other structure of this formula, so none was compared."], "structure": {"cell": {"a": 3.405, "b": 11.097, "c": 17.319}, "sites": [["Zr", "4a", 0, 0, 0], ["Zr", "4c", 0, 0.1599, 0.25], ["Zr", "8f", 0, 0.2747, 0.5784], ["Zr", "8f", 0, 0.4606, 0.1534], ["C", "8f", 0, 0.0897, 0.1246], ["C", "8f", 0, 0.3611, 0.0406], ["P", "4c", 0, 0.8372, 0.25]], "relaxed_in": "r²SCAN", "before_relaxation": {"source": "a guess, made by putting other elements into a known structure and scaling its cell", "space_group": "Cmcm", "cell": {"a": 3.4, "b": 11.035, "c": 17.263}, "sites": [["Zr", "4a", 0, 0, 0], ["Zr", "4c", 0, 0.157, 0.25], ["Zr", "8f", 0, 0.2737, 0.5783], ["Zr", "8f", 0, 0.4627, 0.1526], ["C", "8f", 0, 0.092, 0.1239], ["C", "8f", 0, 0.3619, 0.041], ["P", "4c", 0, 0.8388, 0.25]]}}, "values": {"formation_energy_eV_per_atom": -1.1, "energy_above_hull_meV_per_atom": 0, "cohesive_energy_eV_per_atom": 7.28, "band_gap_eV": 0.0, "states_at_fermi_level_per_eV_per_atom": 0.18, "unenhanced_sommerfeld_coefficient_mJ_per_K2_per_mol_of_atoms": 0.43, "density_g_per_cm3": 6.36, "volume_Å3_per_atom": 14.87, "magnetic_order": "none", "dimensions_of_bonding": 3, "is_polar": false, "nearest_neighbours_Å": {"Zr–C": 2.24, "Zr–P": 2.6}, "neighbours": {"Zr1": "6 C (2 at 2.38 and 4 at 2.40 Å) and 12 Zr at 3.18 to 3.40 Å [ZrC₆ octahedron]", "Zr2": "2 C at 2.31 Å (141° apart), 2 P at 2.60 Å and 12 Zr at 3.25 to 3.73 Å", "Zr3": "5 C (1 at 2.27, 2 at 2.37 and 2 at 2.41 Å), 12 Zr at 3.21 to 3.50 Å and 1 P at 3.22 Å [ZrC₅P octahedron, uneven bonds]", "Zr4": "3 C (1 at 2.24 and 2 at 2.28 Å), 2 P at 2.75 Å and 11 Zr at 3.18 to 3.73 Å", "C1 and C2": "6 Zr at 2.24 to 2.41 Å", "P": "8 Zr (2 at 2.60, 4 at 2.75 and 2 at 3.22 Å)"}, "lowest_mixture_of_other_formulas": [{"formula": "ZrC", "space_group": "Fm-3m", "share_of_atoms": 0.545, "formation_energy_eV_per_atom": -1.003, "structure_is_from": "the Materials Project"}, {"formula": "Zr3CP", "space_group": "Cmcm", "share_of_atoms": 0.455, "formation_energy_eV_per_atom": -1.175, "structure_is_from": "Alexandria"}], "energy_above_that_mixture_meV_per_atom": -19}, "notes_on_the_results": {"notes": ["Through its 2 to 6 C and 0 to 2 P, each Zr shares edges with 6 to 12 Zr, and corners with 6 to 12 Zr (Zr–C/P–Zr 82 to 179°).", "No lower state came from starting with parallel spins."]}, "run_times": {"relaxation_and_ground_state": ["The learned potential PET-MAD, first guess at the structure, which DFT may not use (22 atoms): 12 s on 4 vCPUs (Intel Xeon).", "r²SCAN single point, 2 runs (22 atoms): 17 s (120 k-points, light settings) and 24 s (40 k-points, spin-polarised) on 4 vCPUs (AMD EPYC).", "r²SCAN single point, 3 runs (22 atoms): from 11 s (120 k-points, spin-polarised, light settings) to 15 s (300 k-points) on 16 vCPUs (AMD EPYC), summing to 38 s.", "r²SCAN relaxation (22 atoms, 225 k-points, 5 steps): 17 s on 16 vCPUs (AMD EPYC).", "r²SCAN single point with band energies (22 atoms, 160 k-points, bands at 143 k-points): 23 s on 16 vCPUs (AMD EPYC).", "Together these used 24 vCPU-minutes."]}}